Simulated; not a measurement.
{"title": "Cl• breaking the last Si–Si back bond of (*Si)SiF₃, on Si(110), with one F on each top Si atom (after 2 F₂)", "sort": "a radical's attack on the last back bond", "process": "chemical etching, by neutral molecules or atoms in a vacuum, with no ions, light or solvent", "equation": "(*Si)SiF₃ + Cl(g) → *Si• + SiClF₃(g)", "notation": "A star marks an atom that is bound to the rest of the solid, a dot a dangling bond, and (g) one molecule or atom in the gas.", "surface": "Si(110), with one F on each top Si atom. It was made from the H-ended face, with F in place of each H. The surface had already been through (*Si)(*SiF)₂SiF + F₂(g) → (*Si)(*SiF)SiF₂ + *SiF₂. Then came (*Si)(*SiF)SiF₂ + F₂(g) → (*Si)SiF₃ + *SiF₂. Each earlier step gave the lowest such product that a search found, whatever its barrier.", "molecules": ["Cl, chlorine atom"], "series": [{"series": "A radical breaks one of a surface atom's bonds (the surface: Si(110), with one F on each top Si atom; the site: 1; the bond: to *Si (a back bond); the atom's end groups: F₃; the atom's bonds to the solid: 1; the atom that the radical attacks: the reacting one; the earlier steps: 2 × F₂)", "what_changes": "the etchant", "here": "Cl"}, {"series": "A radical breaks one of a surface atom's bonds (the etchant: Cl; the atom's end groups: F₃; the atom's bonds to the solid: 1; the atom that the radical attacks: the reacting one; the earlier steps: 2 × F₂; the kind of bond: one to the solid)", "what_changes": "the surface and its site", "here": "Si(110), with one F on each top Si atom; site 1; (*Si)SiF₃; bond to *Si (a back bond)"}, {"series": "A radical breaks one of a surface atom's bonds (the etchant: Cl; the surface: Si(110), with one F on each top Si atom; the site: 1; the atom's end groups at first: F; the atom that the radical attacks: the reacting one; the kind of bond: one to the solid; the earlier steps' gas: F₂)", "what_changes": "the number of earlier steps on that atom", "here": "2, (*Si)SiF₃, bond to *Si (a back bond)"}], "method": {"slab": "The slab was cut from the bulk crystal, with 5 atomic layers and an H-capped back. The lowest layer and its H are held. For this record DFT relaxed all but the 24 held atoms of the slab's 88 (Si₆₀H₁₂F₁₆), in a periodic cell of 11.53 by 10.87 Å at 90° (1.25 nm²) that is 25 Å high.", "dft": "Plane-wave PAW DFT, with a cutoff of 570 eV (around which the plane waves fade out), a 2×2 mesh of k-points shifted from Γ by 0.5 and 0.5 of a step, Gaussian smearing of 0.01 eV and a dipole correction. Each gas is one molecule in a box, at the same cutoff. Structures were converged on r²SCAN+rVV10's own forces, to 0.03 eV/Å unless a doubt says otherwise, by our optimiser, in which a learned potential only chooses the next point. Each energy is then a single point with a search for lower electronic states, magnetic ones included. The values in HSE06-D3(BJ), rev-vdW-DF2 and RPBE are such single points on r²SCAN+rVV10's structures, and not those methods' own minima or saddles. RPBE has no dispersion term, so can put a state that dispersion binds, as it does a large adsorbed molecule, far too high.", "search": "Paths were searched with the potential PET-MAD (PET-MAD-S 1.6, learned from r²SCAN without spin), with D3(BJ) added. From 1 choice of reacting atoms it relaxed 80 poses with the bonds half made, tried to climb from 1 of them to saddles, and drove the bonds from 10 other starts, and found 10 paths, repeats included. 2 of the lowest paths were then tried in DFT. The record gives one that runs downhill from the gas if there is one, and otherwise the lowest, preferring those without side reactions. Each saddle has a negative curvature in DFT, and was followed down on both sides. A lower path, or another reaction altogether, may exist. Any barrier between the gas and the path's start wasn't searched for in DFT. Beside those counts, a second search from 21 new starts, with another learned potential, offered DFT one further path. Paths that begin after some other reaction were refused. The lowest product was also sought by a second search, from new starts. In a further try DFT led the etchant to the bond along 5 open lines, which PET-MAD had helped to choose. On a line, one of the etchant's atoms was held near points 0.2 Å apart while the rest relaxed roughly, and was then let go. Saddles were sought freely from the humps of any line that ended as asked. Of 5 starts, 5 gave the step's new bonds with no other change, and none took the etchant to another atom or bond. That gave no sound path that is over 0.1 eV lower.", "clusters": "A value “on a cluster” is the slab's in HSE06-D3(BJ), plus the named method's less HSE06-D3(BJ)'s on H9ClF3Si5, which is cut from each structure around the reacting atoms, with H on its 9 cut bonds. A gas is its own cluster. Those runs are the DFT code's, all-electron and scalar-relativistic, with the functionals in x2c-TZVPPall with added diffuse functions, and with no counterpoise correction. CCSD(T) is on restricted Hartree–Fock orbitals, with a frozen core and frozen natural orbitals, in x2c-TZVPPall, and MP2 adds the step to x2c-QZVPPall with diffuse functions, without extrapolating. Whatever the cluster leaves out, such as most of a molecule's binding by dispersion, stays the hybrid's. As a test of the cut, the change from r²SCAN+rVV10 to HSE06-D3(BJ) in the barrier differs by 0.10 eV between cluster and slab, or 46% of that value.", "zero_point_terms": "They are harmonic, from the vibrations of 9 atoms at and around the reacting bonds, with all the others held.", "warnings": "The optimiser's points go through the program's interface for dynamics, which can warn of a trajectory's energy whenever the search jumps to an unrelated structure. A real change of electronic state at a given structure shows against its single point, and is then listed as a doubt."}, "known_errors": ["For five abstractions of H from silanes and germane by H or Br atoms in the gas, whose measured activation energies are 0.03 to 0.22 eV, r²SCAN+rVV10 and HSE06-D3(BJ) gave no barrier, and CCSD(T) on r²SCAN+rVV10's paths was 67% too low, so all missed our mark. The highest step of one atom's removal didn't predict the measured activation energies of eight whole etches of Si and SiO₂, and missed our mark. Three of those, all by halogens or their atoms, had a stage for which no path to a stable product was found, and the other five were off by 0.8 eV on average (about 80%).", "In a random 44 steps with a whole barrier, a harder search from another seed moved that by a mean 0.04 eV (3%), and lowered no highest saddle by over 0.05 eV, but in two it found only a barrier 0.3 or 0.5 eV (5 or 48%) higher. Of eight with a partial or stray path, it lowered one by 1.05 eV (75% of those barriers' mean). Of 11 with no barrier, it gave a saddle in one. ", "Energies are electronic ones, extrapolated to no smearing, with no zero-point, thermal or entropy terms and no spin–orbit coupling. They hold for this slab and coverage, and the slab's size wasn't varied for this case.", "A surface that earlier steps prepared may not be in its lowest form. ", "The earlier steps leave the group in a pit, where its neighbours' new atoms can press on it, and its leaving relieves that strain. ", "A radical's barrier depends on the side from which it comes, and even a harder search can miss the best side. "], "doubts": ["Semilocal DFT spreads an unpaired electron too widely, which usually lowers a radical's barriers, and can remove them.", "Spin–orbit coupling is left out. It lowers a free halogen atom more than a bound one, so energies from the gas are too low, slightly for Cl and most for I.", "Some of these results are doubtful; see the notes after them."], "reacting_bonds": {"mechanism_searched": "The radical binds to the reacting Si atom, and the bond parts. An attack on the bond's other atom is another step.", "site_and_mechanism": "directly", "bonds_to_form": ["Si49–Cl89"], "bonds_to_break": ["Si49–Si46"]}, "outcome": "One saddle was found on the path. The step's largest rise is from the path's end to the products apart.", "values": [{"quantity": "barrier", "definition": "The energy of the saddle less that of the path's start.", "eV": {"r²SCAN+rVV10": 0.21, "CCSD(T) on a cluster": 0.55, "HSE06-D3(BJ)": 0.48, "rev-vdW-DF2": 0.13, "RPBE": 0.33, "ωB97M-V on a cluster": 0.5}, "agreement": "The slab's 3 methods with dispersion span 0.35 eV, or 167% of r²SCAN+rVV10's value.", "zero_point_term_to_add_eV": {"r²SCAN+rVV10": -0.01}}, {"quantity": "saddle's energy from the gas", "definition": "The energy of the saddle less that of the reactants apart. It's negative where the saddle lies below the gas's level.", "eV": {"r²SCAN+rVV10": 0.07, "CCSD(T) on a cluster": 0.45, "HSE06-D3(BJ)": 0.38, "rev-vdW-DF2": -0.08, "RPBE": 0.31, "ωB97M-V on a cluster": 0.38}, "agreement": "The slab's 3 methods with dispersion disagree on the sign, and span 0.46 eV. RPBE, without dispersion, has the same sign as r²SCAN+rVV10.", "zero_point_term_to_add_eV": {"r²SCAN+rVV10": -0.01}}, {"quantity": "reverse barrier", "definition": "The energy of the saddle less that of the path's end.", "eV": {"r²SCAN+rVV10": 3.72, "CCSD(T) on a cluster": null, "HSE06-D3(BJ)": 4.06, "rev-vdW-DF2": 3.58, "RPBE": 4.41, "ωB97M-V on a cluster": null}, "agreement": "The slab's 3 methods with dispersion span 0.48 eV, or 13% of r²SCAN+rVV10's value.", "zero_point_term_to_add_eV": {"r²SCAN+rVV10": -0.03}}, {"quantity": "largest rise", "definition": "Each method's own largest rise from one state to a later one, between the reactants and the products, among the states that it calculated. In r²SCAN+rVV10 it's from the path's end to the products apart.", "eV": {"r²SCAN+rVV10": 0.38, "CCSD(T) on a cluster": null, "HSE06-D3(BJ)": 0.48, "rev-vdW-DF2": 0.22, "RPBE": 0.33, "ωB97M-V on a cluster": null}, "agreement": "The slab's 3 methods with dispersion span 0.26 eV, or 68% of r²SCAN+rVV10's value.", "zero_point_term_to_add_eV": {"r²SCAN+rVV10": -0.02}}, {"quantity": "adsorption energy", "definition": "The energy of the path's start less that of the reactants apart. It's negative where the gas binds, before it reacts. Only places near the reacting sites were searched.", "eV": {"r²SCAN+rVV10": -0.14, "CCSD(T) on a cluster": -0.1, "HSE06-D3(BJ)": -0.11, "rev-vdW-DF2": -0.2, "RPBE": -0.02, "ωB97M-V on a cluster": -0.11}, "agreement": "The slab's 3 methods with dispersion agree on the sign, and span 0.09 eV, or 64% of r²SCAN+rVV10's value.", "zero_point_term_to_add_eV": {"r²SCAN+rVV10": 0.0}}, {"quantity": "reaction energy", "definition": "The energy of the products apart less that of the reactants apart. It's negative where the step releases energy. The surface after was relaxed from this path's end, and may not be in its lowest form.", "eV": {"r²SCAN+rVV10": -3.28, "CCSD(T) on a cluster": null, "HSE06-D3(BJ)": -3.39, "rev-vdW-DF2": -3.44, "RPBE": -4.63, "ωB97M-V on a cluster": null}, "agreement": "The slab's 3 methods with dispersion agree on the sign, and span 0.16 eV, or 5% of r²SCAN+rVV10's value. RPBE, without dispersion, has the same sign as r²SCAN+rVV10.", "zero_point_term_to_add_eV": {"r²SCAN+rVV10": 0.0}}, {"quantity": "reaction energy before anything leaves", "definition": "The energy of the path's end less that of the reactants apart.", "eV": {"r²SCAN+rVV10": -3.65, "CCSD(T) on a cluster": null, "HSE06-D3(BJ)": -3.68, "rev-vdW-DF2": -3.66, "RPBE": -4.1, "ωB97M-V on a cluster": null}, "agreement": "The slab's 3 methods with dispersion agree on the sign, and span 0.03 eV, or 1% of r²SCAN+rVV10's value. RPBE, without dispersion, has the same sign as r²SCAN+rVV10.", "zero_point_term_to_add_eV": {"r²SCAN+rVV10": 0.02}}, {"quantity": "desorption energy of what leaves", "definition": "The energy of the products apart less that of the path's end. It includes the surface's relaxation afterwards, and no barrier to it was searched for.", "eV": {"r²SCAN+rVV10": 0.38, "CCSD(T) on a cluster": null, "HSE06-D3(BJ)": 0.29, "rev-vdW-DF2": 0.22, "RPBE": -0.53, "ωB97M-V on a cluster": null}, "agreement": "The slab's 3 methods with dispersion agree on the sign, and span 0.16 eV, or 42% of r²SCAN+rVV10's value. RPBE, without dispersion, has the opposite sign to r²SCAN+rVV10.", "zero_point_term_to_add_eV": {"r²SCAN+rVV10": -0.02}}], "rate_constants": {"about": "log₁₀ of rates in s⁻¹ over one saddle at one site, by harmonic transition-state theory. Each takes its method's energies, and r²SCAN+rVV10's quantum vibrations of the atoms that the zero-point terms cover, with those under 50 cm⁻¹ raised to that. The spread is that of the methods with dispersion. It isn't the whole error, since tunnelling, other paths, anharmonic motion and the other atoms' entropy are left out. None is given where a barrier is too low for the theory, or from a molecule that the method binds by under 3kT. They haven't been checked against measurements, and aren't rates of growth or etching.", "tables": [{"of": "From the gas over the saddle. It's for a free site and an ideal gas at 1 Torr, and holds while adsorbed molecules mostly desorb again. None is given where they would mostly fill the site.", "rates": [{"celsius": 25, "log10_per_second": {"r²SCAN+rVV10": 3.1, "CCSD(T) on a cluster": -3.3, "HSE06-D3(BJ)": -2.1, "rev-vdW-DF2": null, "RPBE": -0.9, "ωB97M-V on a cluster": -2.2}}, {"celsius": 250, "log10_per_second": {"r²SCAN+rVV10": 3.7, "CCSD(T) on a cluster": 0.0, "HSE06-D3(BJ)": 0.7, "rev-vdW-DF2": null, "RPBE": 1.4, "ωB97M-V on a cluster": 0.7}}, {"celsius": 600, "log10_per_second": {"r²SCAN+rVV10": 4.1, "CCSD(T) on a cluster": 1.9, "HSE06-D3(BJ)": 2.3, "rev-vdW-DF2": null, "RPBE": 2.7, "ωB97M-V on a cluster": 2.2}}]}, {"of": "From the path's start over the saddle. The molecule can desorb instead, so this doesn't rank gases by how readily they react. Another stretch of the step rises by more than this barrier, so the whole step can be slower.", "rates": [{"celsius": 25, "log10_per_second": {"r²SCAN+rVV10": 8.8, "CCSD(T) on a cluster": 3.1, "HSE06-D3(BJ)": 4.2, "rev-vdW-DF2": 10.2, "RPBE": null, "ωB97M-V on a cluster": 4.0}, "spread_in_decades": 7.1}, {"celsius": 250, "log10_per_second": {"r²SCAN+rVV10": 10.3, "CCSD(T) on a cluster": null, "HSE06-D3(BJ)": null, "rev-vdW-DF2": 11.1, "RPBE": null, "ωB97M-V on a cluster": null}}]}, {"of": "Backwards from the path's end over the saddle. The molecule can desorb instead, so this doesn't rank gases by how readily they react.", "rates": [{"celsius": 25, "log10_per_second": {"r²SCAN+rVV10": -50.8, "HSE06-D3(BJ)": -56.5, "rev-vdW-DF2": -48.4, "RPBE": null}, "spread_in_decades": 8.1}, {"celsius": 250, "log10_per_second": {"r²SCAN+rVV10": -23.8, "HSE06-D3(BJ)": -27.1, "rev-vdW-DF2": -22.5, "RPBE": null}, "spread_in_decades": 4.6}, {"celsius": 600, "log10_per_second": {"r²SCAN+rVV10": -9.5, "HSE06-D3(BJ)": -11.5, "rev-vdW-DF2": null, "RPBE": null}}]}]}, "notes": ["A separate search over sites and conformers found no product of this equation alone that lies more than 0.05 eV below this path's.", "In the potential, 10 of the 10 paths that were found reached the product with no saddle.", "CCSD(T) on a cluster gave no energy for the path's end and the surface after the step. A closed shell or a doublet on the cluster can't stand for the slab's spin.", "ωB97M-V on a cluster gave no energy for the path's end and the surface after the step. A closed shell or a doublet on the cluster can't stand for the slab's spin."], "states": {"about": "All of these are r²SCAN+rVV10's, unless a key names another method. An atom's number is its place in the cell, and a bonded neighbour is any atom within about 1.3 times the sum of the covalent radii, which at a saddle can be a mere contact. Energies count from the surface before the step, with any arriving gas far away. An imaginary wavenumber is from DFT's curvature along a direction that the optimiser's model gave, so its size is a lower limit. Bader's charges are left out where their basins were doubtful, and on a slab with covalent bonds between like atoms, where their signs can mislead. Löwdin's are on another scale, and are too positive by the electrons that their orbitals miss, as their mean shows. Atoms' moments are Hirshfeld's. A slab's gap and edges are those of the whole thin slab at its k-points, surface states and underside included, so they aren't the material's own. Those points omit Γ, so they can overstate even the slab's gap, and serve only to compare states. Where a molecule has no bound empty level, its LUMO is a state of its box. The dipole is the whole cell's, and is positive where its positive end is on top.", "in_order": [{"state": "the surface before the step", "is": "a minimum", "lengths_Å": {"Si49–Si46": 2.35}, "bonded_neighbours_Å": {"Si46": "Si39 2.34, Si49 2.35, Si37 2.36, Si28 2.41", "Si49": "F87 1.58, F85 1.58, F73 1.59, Si46 2.35"}, "loewdin_charges_e": {"Si46": -0.04, "Si49": 1.65, "mean of all atoms": 0.05}, "gap_eV": {"r²SCAN+rVV10": 2.01, "HSE06-D3(BJ)": 2.45}, "band_edges_from_the_vacuum_eV": {"r²SCAN+rVV10": {"highest_filled": -7.02, "lowest_empty": -5.01}, "HSE06-D3(BJ)": {"highest_filled": -7.41, "lowest_empty": -4.96}}, "dipole_e_Å": -1.23}, {"state": "the arriving gas", "is": "an atom of Cl", "bonded_neighbours_Å": {"Cl89": "none"}, "loewdin_charges_e": {"Cl89": 0.01, "mean of all atoms": 0.01}, "moments_muB": {"molecule": 1.0, "Cl89": 1.0}}, {"state": "the path's start", "is": "a minimum", "energy_eV": -0.14, "lengths_Å": {"Si49–Cl89": 3.58, "Si49–Si46": 2.35}, "bonded_neighbours_Å": {"Si46": "Si39 2.34, Si49 2.35, Si37 2.36, Si28 2.41", "Si49": "F87 1.58, F85 1.58, F73 1.58, Si46 2.35", "Cl89": "none"}, "loewdin_charges_e": {"Si46": -0.04, "Si49": 1.64, "Cl89": -0.06, "mean of all atoms": 0.05}, "moments_muB": {"cell": 1.0, "Cl89": 0.91}, "gap_eV": {"r²SCAN+rVV10": 0.03, "HSE06-D3(BJ)": 0.47}, "dipole_e_Å": -1.4}, {"state": "the saddle", "is": "a saddle", "energy_eV": 0.07, "lengths_Å": {"Si49–Cl89": 2.74, "Si49–Si46": 2.41}, "angles_deg": {"Si46–Si49–Cl89": 170}, "imaginary_wavenumber_per_cm": 225, "bonded_neighbours_Å": {"Si46": "Si39 2.34, Si37 2.36, Si49 2.41, Si28 2.43", "Si49": "F73 1.58, F85 1.58, F87 1.58, Si46 2.41", "Cl89": "none"}, "loewdin_charges_e": {"Si46": -0.04, "Si49": 1.65, "Cl89": -0.22, "mean of all atoms": 0.05}, "moments_muB": {"cell": 1.0, "Cl89": 0.58}, "gap_eV": {"r²SCAN+rVV10": 0.03, "HSE06-D3(BJ)": 0.05}, "dipole_e_Å": -1.59}, {"state": "the path's end", "is": "a minimum", "energy_eV": -3.65, "lengths_Å": {"Si49–Cl89": 2.0, "Si49–Si46": 4.77}, "bonded_neighbours_Å": {"Si46": "Si37 2.31, Si39 2.32, Si28 2.32", "Si49": "F73 1.56, F85 1.57, F87 1.57, Cl89 2.00", "Cl89": "Si49 2.00"}, "loewdin_charges_e": {"Si46": 0.08, "Si49": 1.9, "Cl89": -0.19, "mean of all atoms": 0.05}, "moments_muB": {"cell": -1.0, "Si46": -0.53}, "gap_eV": {"r²SCAN+rVV10": 1.13, "HSE06-D3(BJ)": 1.47}, "dipole_e_Å": -1.06}, {"state": "the surface after the step", "is": "a minimum", "bonded_neighbours_Å": {"Si46": "Si37 2.31, Si28 2.32, Si39 2.33"}, "loewdin_charges_e": {"Si46": 0.07, "mean of all atoms": 0.05}, "moments_muB": {"cell": -1.0, "Si46": -0.53}, "gap_eV": {"r²SCAN+rVV10": 1.15, "HSE06-D3(BJ)": 1.48}, "band_edges_from_the_vacuum_eV": {"r²SCAN+rVV10": {"highest_filled": -6.39, "lowest_empty": -5.24}, "HSE06-D3(BJ)": {"highest_filled": -6.67, "lowest_empty": -5.19}}, "dipole_e_Å": -1.15}, {"state": "the leaving gas", "is": "a molecule of SiClF₃", "lengths_Å": {"Si49–Cl89": 2.0}, "bonded_neighbours_Å": {"Si49": "F85 1.56, F87 1.56, F73 1.56, Cl89 2.00", "Cl89": "Si49 2.00"}, "loewdin_charges_e": {"Si49": 1.94, "Cl89": -0.21, "mean of all atoms": 0.07}, "homo_lumo_gap_eV": {"r²SCAN+rVV10": 8.66, "HSE06-D3(BJ)": 9.2}}]}, "structures": {"about": "Positions in Å of the reacting groups and the atoms that hold them, with the vacuum along +z. The minima and saddles are r²SCAN+rVV10's. The slab is periodic in its plane, so two bonded atoms may be printed a cell apart.", "the path's start": "Si28 5.77 4.06 11.18; Si37 3.80 1.26 13.00; Si39 7.72 1.22 12.96; Si46 5.78 2.53 13.05; Si49 5.73 2.86 15.38; F73 5.81 1.40 15.97; F85 6.83 3.61 16.23; F87 4.30 3.34 15.81; Cl89 4.99 2.79 18.88", "the saddle": "Si28 5.77 4.03 11.23; Si37 3.81 1.27 13.01; Si39 7.70 1.23 12.97; Si46 5.79 2.56 13.16; Si49 5.67 2.84 15.55; F73 5.82 1.32 15.97; F85 6.89 3.65 16.16; F87 4.15 3.25 15.61; Cl89 5.11 3.01 18.23", "the path's end": "Si28 5.76 4.07 11.05; Si37 3.81 1.29 13.00; Si39 7.68 1.35 12.96; Si46 5.72 2.59 12.84; Si49 5.67 2.87 17.60; F73 5.90 1.47 18.24; F85 7.02 3.68 17.63; F87 5.29 2.69 16.09; Cl89 4.23 3.84 18.59"}, "notes_on_the_results": {"doubts": ["One of the potential's lowest adsorbed complexes reacted as DFT relaxed it, by this step or another, so there may be a way with no barrier."]}, "run_times": ["r²SCAN+rVV10 relaxation, with the learned potential PET-MAD choosing the steps, 12 runs (84 to 89 atoms): 43 to 790 s each on 16 vCPUs (AMD EPYC, Intel Xeon).", "r²SCAN+rVV10 single point, with a search for lower electronic states, 15 runs (84 to 89 atoms): 56 to 1,103 s each on 16 vCPUs (AMD EPYC, Intel Xeon, Intel Xeon Platinum 8259CL).", "search for the lowest product with the learned potential PET-MAD and D3(BJ), 3 runs (86 to 89 atoms): 108 to 253 s each on 16 vCPUs (AMD EPYC).", "r²SCAN+rVV10 relaxation of a molecule in the DFT code, with the learned potential PET-MAD choosing the steps, 4 runs (1 to 5 atoms): 16 to 77 s each on 8 vCPUs (AMD EPYC).", "r²SCAN+rVV10 single point of a molecule in the DFT code, with a search for lower electronic states, 4 runs (1 to 5 atoms): 18 to 131 s each on 8 vCPUs (AMD EPYC, Intel Xeon).", "relaxations with the learned potential PET-MAD and D3(BJ) (88 atoms): 190 s on 8 vCPUs (Intel Xeon).", "search for the step's paths with the learned potential PET-MAD and D3(BJ) (89 atoms): 516 s on 16 vCPUs (AMD EPYC).", "starts for a second search with the learned potential PET-MAD and D3(BJ) (89 atoms): 155 s on 8 vCPUs (Intel Xeon).", "searches for saddles and their ends with a learned potential, and not DFT (89 atoms): 53 s on one shared H100.", "single points on a second search's paths with the learned potential PET-MAD and D3(BJ) (89 atoms): 75 s on 4 vCPUs (AMD EPYC).", "r²SCAN+rVV10 search for saddles and their ends in the DFT code, with the learned potential PET-MAD choosing the steps (89 atoms): 7,316 s on 16 vCPUs (Intel Xeon).", "first guesses at the step's saddles with the learned potential PET-MAD and D3(BJ) (89 atoms): 122 s on 16 vCPUs (AMD EPYC).", "relaxations with a learned potential, and not DFT (84 atoms): 10 s on one shared H100.", "checks of the proposed structures with the learned potential PET-MAD and D3(BJ) (89 atoms): 58 s on 8 vCPUs (AMD EPYC).", "rev-vdW-DF2 single point of a molecule in the DFT code, with a search for lower electronic states, 2 runs (1 to 5 atoms): 18 to 84 s each on 8 vCPUs (AMD EPYC).", "RPBE single point of a molecule in the DFT code, with a search for lower electronic states, 2 runs (1 to 5 atoms): 11 to 26 s each on 8 vCPUs (AMD EPYC).", "HSE06-D3(BJ) single point of a molecule in the DFT code, with a search for lower electronic states, 2 runs (1 to 5 atoms): 21 to 34 s each on 8 vCPUs (AMD EPYC).", "rev-vdW-DF2 single point, with a search for lower electronic states (88 atoms): 53 s on 16 vCPUs (AMD EPYC).", "RPBE single point, with a search for lower electronic states (88 atoms): 55 s on 16 vCPUs (Intel Xeon).", "HSE06-D3(BJ) single point, with a search for lower electronic states (88 atoms): 16 s on one H100.", "rev-vdW-DF2 single points on 4 structures in the DFT code, with a search for lower electronic states (89 atoms): 1,435 s on 16 vCPUs (Intel Xeon Platinum 8259CL).", "RPBE single points on 4 structures in the DFT code, with a search for lower electronic states (89 atoms): 1,200 s on 16 vCPUs (Intel Xeon).", "HSE06-D3(BJ) single points on 4 structures in the DFT code, with a search for lower electronic states (89 atoms): 111 s on one H100.", "r²SCAN+rVV10 force constants by finite differences in the DFT code, 5 runs (84 to 89 atoms): 533 to 3,809 s each on 16 vCPUs (AMD EPYC, Intel Xeon).", "r²SCAN+rVV10 force constants by finite differences in the DFT code, 2 runs (1 to 5 atoms): 99 to 109 s each on 8 vCPUs (AMD EPYC).", "search for open lines to the bond with the learned potential PET-MAD and D3(BJ) (89 atoms): 834 s on 16 vCPUs (AMD EPYC).", "r²SCAN+rVV10 search for a direct attack in the DFT code, with the learned potential PET-MAD choosing the steps, 5 runs (89 atoms): 3,259 to 6,353 s each on 16 vCPUs (AMD EPYC, Intel Xeon).", "single points of a molecule or a capped cluster in HSE06-D3(BJ), ωB97M-V, r²SCAN+rVV10, in a triple-zeta basis, in the DFT code, 5 runs (1 to 18 atoms): 4 to 263 s each on 8 vCPUs (AMD EPYC).", "CCSD(T) of a molecule or a capped cluster in a triple-zeta basis, with MP2 in a quadruple-zeta one, in the DFT code, 3 runs (17 to 18 atoms): 66 to 4,047 s each on 16 vCPUs (Intel Xeon).", "CCSD(T) of a molecule or a capped cluster in a triple-zeta basis, with MP2 in a quadruple-zeta one, in the DFT code, 2 runs (1 to 5 atoms): 3 to 20 s each on 8 vCPUs (AMD EPYC, AMD EPYC 9755)."]}